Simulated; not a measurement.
{"material": "amorphous SiO₂/largely crystalline HfO₂ with an oxide layer of 75% Ta and 25% B", "family": "dipole layers between amorphous silica and largely crystalline hafnia", "design": {"dopant": "Ta", "codopant": "B", "share": 25}, "added_cations_1e14_per_cm2": {"B": 1.81, "Ta": 5.44}, "method": "Learned potentials made this structure. NEP89 quenched the two films, and PET-MAD relaxed them, and then, with every mass set to 25 u, melted the middle of the stack at 5000 K, held it at 3200 K for 4.5 ps, cooled it to 1400 K in 9 ps and then to 100 K, and relaxed it. r²SCAN at 500 eV (PAW, Γ point, dipole correction) then relaxed it for up to 12 steps, towards 0.12 eV/Å. Atoms tagged 0 stayed where the potentials put them, and those tagged 2 moved as one body. The undoped stacks' and crystalline oxides' values were calculated beforehand in the DFT code, with the same PAW files. A threshold shift is the vacuum step of a blank, which is the same stack with a layer of HfO₂, less this stack's.", "check_against_measurements": "This method missed its check: for six elements, differences between mean shifts were 0.32 V off, where 0.25 was allowed and predicting no change gives 0.44. That supports a large change's direction, and not its size. The other quantities are unchecked.", "limits": "There is no silicon channel, gate metal or fixed charge, and the layer was put at the interface by hand. The potentials have no explicit long-range electrostatics. PET-MAD's energies favour large dipoles more than r²SCAN's do, so it probably exaggerates differences between layers. The slab's free faces can set its gap. The melt's height is fixed by an assumed volume for each oxide, which the added thickness mostly repeats.", "note": "This is one small glass. Its step scatters from glass to glass by 0.6 to 1.2 V, depending on the layer, so only the mean of many is a prediction. A state's shares are as the DFT code divides it among the atoms, and another division would give other shares.", "zero_of_the_shifts": "The blank only adds HfO₂ to HfO₂, which should shift nothing, yet its vacuum step lies 0.26 ± 0.05 V from that of the stack with no layer, for an unknown cause. So the zero of these shifts is unsure by about that much, and those from the blank were mostly more negative than the measured ones. This layer's mean shift is negative from the blank and positive from the stack with no layer, so the calculation doesn't show which way it moves a threshold.", "threshold_shift_of_all_cells_V": {"mean": -0.189, "standard_error": 0.071, "cells": 127, "mean_from_the_stack_with_no_layer": 0.075}, "r2SCAN": {"vacuum_step_hafnia_less_silica_eV": -2.092, "slab_gap_eV": 3.544, "highest_filled_state_shares": {"O": 0.96, "Si": 0.04, "Hf": 0.0, "Ta": 0.0, "B": 0.0}, "lowest_empty_state_shares": {"O": 0.36, "Si": 0.0, "Hf": 0.12, "Ta": 0.51, "B": 0.01}, "threshold_shift_V": 0.74, "largest_force_left_eV_per_angstrom": 0.101, "dopants": {"B": {"effective_coordination_number": 2.48, "oxygen_bond_angstrom": 1.315, "share_of_its_oxygens_on_Si": 0.0, "share_of_its_oxygens_on_Hf": 0.4}, "Ta": {"effective_coordination_number": 5.04, "oxygen_bond_angstrom": 1.943, "share_of_its_oxygens_on_Si": 0.08, "share_of_its_oxygens_on_Hf": 0.62}}, "Si_O_Si_bridges": 46, "oxygens_on_one_Si": 4, "O_O_bonds": 0}, "structure_from_the_learned_potentials": {"cell_angstrom": [10.5, 10.5, 29.0], "elements": "O O O O Si O O Si O Si O Si O O O O O Si Si O O Si Si Si O Si O O O Si O O O Si Si O O O Si O Si O O Si O Si O O Si O O O O O Si O O O O O O Si O Si Si O O O Si O O Si O O Hf O O O O O Hf O Hf Hf O O O Hf Hf O Hf Hf O O Hf Hf O O O O O O O O O Hf O O Hf Hf O O O O O O O Hf O O O Hf Hf Hf O Hf Hf O O O Hf O O O Hf O O O Hf O Hf O Hf O O O Ta O O O O B O Ta O Ta O O O O Ta B O O O O O Ta O Ta", "tags": "11101010110011101010101001111111010100000111000000000001100111001111000111221212221211212222211111112212122121221211212111211122221221122111212211111111111111111111111111", "positions_angstrom": [[2.617, 5.532, 11.108], [7.814, 8.326, 9.427], [9.732, 2.101, 11.828], [5.884, 2.443, 5.289], [0.672, 1.604, 11.322], [0.564, 1.267, 5.204], [7.177, 1.628, 11.87], [8.22, 1.629, 8.089], [8.725, 5.952, 9.16], [4.05, 5.263, 10.26], [4.979, 0.571, 7.055], [3.121, 4.092, 7.472], [6.948, 9.372, 11.607], [0.584, 9.262, 9.508], [1.269, 7.798, 11.633], [8.508, 2.124, 5.05], [9.426, 8.95, 11.485], [9.2, 8.319, 5.666], [1.535, 8.19, 8.763], [8.0, 7.351, 5.06], [5.608, 1.137, 9.522], [5.835, 0.018, 8.308], [8.02, 8.322, 11.034], [1.862, 1.843, 8.566], [3.276, 1.653, 5.42], [4.407, 7.817, 8.826], [8.425, 2.026, 9.602], [3.287, 4.966, 8.796], [10.381, 5.516, 11.223], [1.24, 6.329, 10.843], [8.149, 4.12, 11.139], [1.103, 6.713, 9.267], [7.012, 6.582, 7.338], [8.808, 5.555, 10.749], [3.934, 6.487, 5.959], [3.032, 8.518, 9.303], [9.583, 1.3, 7.286], [5.411, 6.386, 5.265], [4.66, 1.943, 6.239], [0.157, 7.94, 5.017], [6.974, 6.236, 5.736], [0.967, 0.05, 11.737], [3.194, 1.902, 9.448], [8.334, 2.502, 11.132], [1.915, 0.639, 7.475], [9.534, 1.0, 5.683], [1.792, 3.168, 7.604], [2.84, 7.321, 5.1], [8.152, 7.243, 8.298], [7.395, 0.229, 7.901], [2.162, 9.77, 5.214], [4.149, 7.168, 7.401], [7.429, 4.682, 5.418], [3.195, 5.057, 6.184], [1.643, 8.293, 5.597], [4.337, 1.906, 11.747], [4.862, 6.659, 9.845], [9.048, 9.944, 5.415], [7.467, 2.858, 7.331], [4.46, 4.028, 16.393], [4.907, 3.829, 10.266], [7.108, 0.163, 12.614], [4.41, 3.12, 7.328], [1.981, 0.748, 5.829], [4.589, 2.23, 10.17], [0.71, 1.763, 9.698], [5.464, 9.026, 8.694], [1.739, 2.518, 12.122], [7.337, 3.072, 5.723], [9.196, 7.953, 7.269], [1.437, 8.235, 7.194], [0.469, 9.141, 11.128], [7.33, 2.556, 20.346], [0.436, 7.31, 17.14], [2.201, 0.515, 23.555], [0.448, 6.914, 23.979], [2.079, 2.59, 15.292], [2.204, 9.762, 21.971], [7.701, 8.121, 20.393], [5.702, 9.769, 21.967], [9.2, 0.516, 23.553], [5.701, 7.242, 22.168], [9.37, 6.382, 20.155], [5.701, 0.519, 23.551], [8.583, 4.827, 19.261], [3.177, 4.252, 13.877], [5.701, 1.992, 22.161], [4.313, 9.607, 14.376], [7.452, 8.356, 22.451], [7.452, 4.474, 23.924], [5.701, 5.768, 23.556], [0.452, 3.101, 22.453], [3.952, 4.473, 23.928], [4.971, 8.908, 16.279], [4.894, 5.551, 17.934], [8.658, 10.409, 15.546], [3.334, 5.847, 19.314], [3.872, 8.358, 20.401], [5.487, 7.4, 18.616], [9.33, 5.571, 16.671], [0.451, 4.471, 23.924], [9.202, 7.237, 22.158], [0.507, 3.146, 20.272], [7.454, 6.916, 23.978], [4.884, 5.688, 12.077], [7.452, 3.106, 22.45], [2.201, 7.234, 22.165], [0.223, 8.272, 20.162], [3.95, 8.354, 22.455], [9.189, 2.608, 19.598], [7.451, 9.724, 23.926], [0.45, 9.721, 23.922], [7.071, 3.617, 15.862], [2.201, 1.984, 22.163], [7.095, 9.478, 18.349], [4.944, 0.177, 19.456], [3.949, 6.914, 23.983], [5.496, 2.276, 19.57], [9.202, 1.988, 22.163], [2.145, 0.516, 17.379], [3.821, 3.127, 20.191], [2.093, 4.201, 19.593], [3.95, 3.105, 22.453], [2.194, 7.524, 19.724], [2.014, 4.121, 17.596], [9.145, 9.43, 19.058], [2.201, 5.765, 23.556], [5.7, 4.52, 21.969], [3.95, 1.664, 23.979], [3.952, 9.723, 23.928], [4.001, 10.356, 17.614], [7.45, 1.666, 23.976], [9.199, 9.765, 21.968], [2.676, 8.407, 17.98], [5.823, 8.879, 19.918], [9.202, 4.514, 21.967], [0.451, 1.663, 23.982], [0.791, 5.857, 19.846], [6.692, 8.067, 16.928], [6.131, 4.036, 18.5], [9.201, 5.767, 23.55], [8.923, 7.26, 18.286], [0.452, 8.351, 22.45], [2.203, 4.513, 21.972], [7.91, 8.573, 15.536], [8.825, 2.832, 17.663], [7.885, 4.452, 17.346], [7.013, 0.97, 15.966], [9.454, 0.726, 19.618], [4.364, 7.693, 13.525], [5.729, 10.448, 13.458], [4.613, 6.675, 12.786], [5.025, 2.442, 14.203], [1.835, 0.726, 15.514], [2.304, 9.071, 15.258], [5.69, 2.301, 15.899], [0.085, 0.594, 15.132], [3.602, 6.319, 16.502], [4.968, 1.797, 17.694], [6.633, 6.031, 16.873], [2.696, 4.45, 15.745], [9.726, 6.706, 17.289], [8.364, 0.057, 13.586], [2.857, 0.566, 13.747], [1.574, 5.972, 15.231], [4.14, 0.649, 15.782], [9.619, 9.817, 17.265], [2.093, 7.489, 16.266], [8.002, 6.763, 11.522], [3.311, 2.452, 13.196]]}, "structure_after_r2SCAN": {"cell_angstrom": [10.5, 10.5, 29.0], "elements": "O O O O Si O O Si O Si O Si O O O O O Si Si O O Si Si Si O Si O O O Si O O O Si Si O O O Si O Si O O Si O Si O O Si O O O O O Si O O O O O O Si O Si Si O O O Si O O Si O O Hf O O O O O Hf O Hf Hf O O O Hf Hf O Hf Hf O O Hf Hf O O O O O O O O O Hf O O Hf Hf O O O O O O O Hf O O O Hf Hf Hf O Hf Hf O O O Hf O O O Hf O O O Hf O Hf O Hf O O O Ta O O O O B O Ta O Ta O O O O Ta B O O O O O Ta O Ta", "tags": "11101010110011101010101001111111010100000111000000000001100111001111000111221212221211212222211111112212122121221211212111211122221221122111212211111111111111111111111111", "positions_angstrom": [[2.593, 5.466, 11.113], [7.807, 8.308, 9.444], [9.756, 2.07, 11.846], [5.884, 2.443, 5.289], [0.692, 1.548, 11.348], [0.564, 1.267, 5.204], [7.228, 1.538, 11.95], [8.22, 1.629, 8.089], [8.717, 5.939, 9.161], [4.034, 5.233, 10.265], [4.979, 0.571, 7.055], [3.121, 4.092, 7.472], [6.952, 9.314, 11.654], [0.558, 9.211, 9.513], [1.267, 7.746, 11.629], [8.508, 2.124, 5.05], [9.422, 8.883, 11.51], [9.2, 8.319, 5.666], [1.532, 8.166, 8.761], [8.0, 7.351, 5.06], [5.605, 1.116, 9.546], [5.835, 0.018, 8.308], [8.012, 8.27, 11.048], [1.862, 1.843, 8.566], [3.276, 1.653, 5.42], [4.401, 7.808, 8.833], [8.412, 1.979, 9.623], [3.286, 4.954, 8.8], [10.364, 5.481, 11.207], [1.229, 6.284, 10.831], [8.147, 4.063, 11.144], [1.114, 6.68, 9.257], [7.012, 6.582, 7.338], [8.789, 5.509, 10.741], [3.934, 6.487, 5.959], [3.022, 8.502, 9.314], [9.583, 1.3, 7.286], [5.411, 6.386, 5.265], [4.66, 1.943, 6.239], [0.157, 7.94, 5.017], [6.974, 6.236, 5.736], [0.959, -0.013, 11.742], [3.188, 1.88, 9.472], [8.343, 2.441, 11.16], [1.915, 0.639, 7.475], [9.534, 1.0, 5.683], [1.792, 3.168, 7.604], [2.84, 7.321, 5.1], [8.152, 7.243, 8.298], [7.395, 0.229, 7.901], [2.162, 9.77, 5.214], [4.149, 7.168, 7.401], [7.429, 4.682, 5.418], [3.195, 5.057, 6.184], [1.643, 8.293, 5.597], [4.381, 1.864, 11.793], [4.837, 6.646, 9.87], [9.048, 9.944, 5.415], [7.467, 2.858, 7.331], [4.458, 3.772, 16.589], [4.891, 3.797, 10.273], [7.118, 0.071, 12.694], [4.41, 3.12, 7.328], [1.981, 0.748, 5.829], [4.583, 2.203, 10.189], [0.736, 1.761, 9.731], [5.456, 9.024, 8.698], [1.777, 2.372, 12.233], [7.337, 3.072, 5.723], [9.196, 7.953, 7.269], [1.437, 8.235, 7.194], [0.456, 9.084, 11.129], [7.29, 2.247, 20.589], [0.438, 7.078, 17.341], [2.166, 0.193, 23.811], [0.413, 6.592, 24.235], [1.996, 2.372, 15.525], [2.169, 9.44, 22.226], [7.661, 7.794, 20.634], [5.667, 9.447, 22.223], [9.165, 0.194, 23.809], [5.666, 6.92, 22.424], [9.334, 6.139, 20.382], [5.666, 0.197, 23.807], [8.533, 4.571, 19.526], [3.185, 4.001, 14.088], [5.666, 1.67, 22.417], [4.382, 9.426, 14.521], [7.417, 8.034, 22.707], [7.417, 4.151, 24.18], [5.666, 5.446, 23.812], [0.418, 2.779, 22.709], [3.917, 4.15, 24.183], [5.026, 8.707, 16.445], [4.868, 5.3, 18.148], [8.65, 10.162, 15.658], [3.314, 5.569, 19.552], [3.842, 8.042, 20.661], [5.408, 7.188, 18.785], [9.342, 5.286, 16.936], [0.416, 4.149, 24.18], [9.167, 6.915, 22.414], [0.488, 2.856, 20.522], [7.419, 6.594, 24.234], [4.855, 5.586, 12.101], [7.417, 2.784, 22.706], [2.166, 6.912, 22.421], [0.193, 7.986, 20.4], [3.915, 8.032, 22.711], [9.164, 2.317, 19.869], [7.416, 9.401, 24.182], [0.415, 9.399, 24.177], [7.074, 3.372, 16.116], [2.166, 1.662, 22.419], [7.083, 9.199, 18.6], [4.908, -0.111, 19.667], [3.914, 6.592, 24.239], [5.464, 2.004, 19.785], [9.167, 1.665, 22.419], [2.164, 0.238, 17.529], [3.784, 2.821, 20.428], [2.064, 3.915, 19.82], [3.916, 2.783, 22.708], [2.173, 7.24, 19.942], [2.034, 3.851, 17.835], [9.123, 9.174, 19.239], [2.166, 5.443, 23.812], [5.666, 4.198, 22.225], [3.915, 1.342, 24.235], [3.917, 9.401, 24.184], [4.021, 10.102, 17.782], [7.415, 1.344, 24.232], [9.164, 9.443, 22.224], [2.678, 8.131, 18.188], [5.778, 8.588, 20.148], [9.167, 4.192, 22.223], [0.416, 1.34, 24.238], [0.756, 5.571, 20.079], [6.716, 7.82, 17.139], [6.09, 3.777, 18.74], [9.166, 5.445, 23.806], [8.93, 7.011, 18.494], [0.417, 8.029, 22.706], [2.168, 4.191, 22.228], [7.867, 8.346, 15.691], [8.797, 2.558, 17.942], [7.876, 4.188, 17.614], [7.017, 0.729, 16.106], [9.465, 0.444, 19.867], [4.451, 7.538, 13.65], [5.731, 10.316, 13.54], [4.651, 6.552, 12.855], [5.039, 2.239, 14.37], [1.868, 0.503, 15.666], [2.384, 8.827, 15.431], [5.685, 2.067, 16.076], [0.125, 0.245, 15.297], [3.589, 6.063, 16.713], [5.021, 1.501, 17.891], [6.634, 5.782, 17.147], [2.679, 4.197, 15.943], [9.746, 6.44, 17.511], [8.341, -0.087, 13.709], [2.908, 0.387, 13.878], [1.57, 5.724, 15.453], [4.138, 0.44, 15.952], [9.531, 9.599, 17.452], [2.107, 7.264, 16.462], [7.978, 6.708, 11.527], [3.358, 2.248, 13.281]]}, "run_times": ["melt and quench of 2 cells with the learned potential PET-MAD, 64 runs (170 atoms): 2,229 to 7,857 s each on 4 vCPUs (AMD EPYC, Intel Xeon).", "r²SCAN relaxation, 128 runs (170 atoms): 117 to 1,176 s each on 16 vCPUs (AMD EPYC, Intel Xeon).", "HSE06 single point, 4 runs (170 atoms): 427 to 1,407 s each on 16 vCPUs (AMD EPYC, Intel Xeon)."]}